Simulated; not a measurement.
{"formula": "Y2CuAgSn2", "space_group": "Pm", "property": "Mössbauer parameters", "of": {"nucleus": "119Sn"}, "method": {"name": "r²SCAN", "program": "dft", "known_error": "In our tests its isomer shifts missed 27 measured ones by 0.12 mm/s on average, and its splittings were typically a quarter off, and too large for tin(II)."}, "notes": ["The parameters are for atoms at rest. Velocities are for the γ ray of 23.87 keV. The splitting has the sign of eQVzz, for the excited level's tabulated quadrupole moment Q of −132 mb (Stone, IAEA, INDC(NDS)-0833, 2021). A site's number counts its element's sites in the structure's order.", "The isomer shift is against CaSnO₃ or SnO₂, from the density at the nucleus by a straight line that is fitted to the measured shifts of 27 sites. How well it ranks similar crystals hasn't been tested.", "Spin–orbit coupling is left out, which can move the gradients at and beside Sn. In our tests it moved some heavy elements' by next to nothing, and Bi's in Bi₂Se₃ by over half.", "Where the asymmetry is near 1, the signs and Vzz's axis say little."], "values": {"sites": {"Sn1": {"isomer_shift_mm_per_s": 1.69, "quadrupole_splitting_mm_per_s": -0.15, "Vzz_1e21_V_per_m2": 1.76, "asymmetry": 0.07, "Vzz_axis": "at 17° to its shortest bond (to Cu)"}, "Sn2": {"isomer_shift_mm_per_s": 1.69, "quadrupole_splitting_mm_per_s": -0.08, "Vzz_1e21_V_per_m2": 0.92, "asymmetry": 0.07, "Vzz_axis": "at 58° to its shortest bond (to Cu)"}, "Sn3": {"isomer_shift_mm_per_s": 1.68, "quadrupole_splitting_mm_per_s": -0.12, "Vzz_1e21_V_per_m2": 1.41, "asymmetry": 0.44, "Vzz_axis": "at 82° to its shortest bond (to Cu)"}, "Sn4": {"isomer_shift_mm_per_s": 1.69, "quadrupole_splitting_mm_per_s": -0.14, "Vzz_1e21_V_per_m2": 1.52, "asymmetry": 0.85, "Vzz_axis": "at 47° to its shortest bond (to Cu)"}, "Sn5": {"isomer_shift_mm_per_s": 1.68, "quadrupole_splitting_mm_per_s": -0.18, "Vzz_1e21_V_per_m2": 1.93, "asymmetry": 0.8, "Vzz_axis": "along b"}, "Sn6": {"isomer_shift_mm_per_s": 1.69, "quadrupole_splitting_mm_per_s": 0.21, "Vzz_1e21_V_per_m2": -2.48, "asymmetry": 0.02, "Vzz_axis": "at 86° to its shortest bond (to Cu)"}, "Sn7": {"isomer_shift_mm_per_s": 1.69, "quadrupole_splitting_mm_per_s": -0.09, "Vzz_1e21_V_per_m2": 1.09, "asymmetry": 0.32, "Vzz_axis": "at 75° to its shortest bond (to Ag)"}, "Sn8": {"isomer_shift_mm_per_s": 1.69, "quadrupole_splitting_mm_per_s": 0.05, "Vzz_1e21_V_per_m2": -0.57, "asymmetry": 0.26, "Vzz_axis": "at 37° to its shortest bond (to Cu)"}}, "mean_isomer_shift_mm_per_s": 1.69}, "structure": {"cell": {"a": 8.074, "b": 4.649, "c": 15.436, "beta": 99.83}, "sites": [["Y", "1a", 0, 0, 0], ["Y", "1a", 0.2421, 0, 0.7501], ["Y", "1a", 0.4909, 0, 0.5021], ["Y", "1a", 0.7469, 0, 0.2443], ["Y", "1b", 0.0061, 0.5, 0.5041], ["Y", "1b", 0.2465, 0.5, 0.2442], ["Y", "1b", 0.5022, 0.5, 0.0035], ["Y", "1b", 0.7605, 0.5, 0.7559], ["Cu", "1a", 0.1851, 0, 0.5651], ["Cu", "1a", 0.688, 0, 0.0603], ["Cu", "1a", 0.9393, 0, 0.8154], ["Cu", "1b", 0.186, 0.5, 0.0599], ["Ag", "1a", 0.435, 0, 0.3117], ["Ag", "1b", 0.4382, 0.5, 0.8141], ["Ag", "1b", 0.6872, 0.5, 0.5656], ["Ag", "1b", 0.9366, 0.5, 0.3127], ["Sn", "1a", 0.1237, 0, 0.3791], ["Sn", "1a", 0.372, 0, 0.1198], ["Sn", "1a", 0.6326, 0, 0.8785], ["Sn", "1a", 0.8807, 0, 0.63], ["Sn", "1b", 0.1221, 0.5, 0.8784], ["Sn", "1b", 0.368, 0.5, 0.6257], ["Sn", "1b", 0.6241, 0.5, 0.3757], ["Sn", "1b", 0.8742, 0.5, 0.1205]], "relaxed_in": "r²SCAN", "starting_structure": "a calculated one from the Open Quantum Materials Database"}, "ground_state": {"method": "r²SCAN", "program": "dft", "energy_above_hull_meV_per_atom": 32, "magnetic_order": "none"}, "notes_on_the_results": {"notes": ["By Löwdin's projections, Sn1's valence shell holds 1.42 s and 3.37 p electrons, of which the p orbital along the axis of Vzz holds 1.11 electrons, and the two across it 1.13 each on average; Sn5's valence shell holds 1.41 s and 3.36 p electrons, of which the p orbital along the axis of Vzz holds 1.11 electrons, and the two across it 1.12 each on average; Sn6's valence shell holds 1.41 s and 3.36 p electrons, of which the p orbital along the axis of Vzz holds 1.14 electrons, and the two across it 1.11 each on average. These counts move charge from anions to cations, so they compare only between sites with like neighbours, and to about 0.03 electron. In our tests an imbalance of under 0.2 electron followed the gradient poorly. In a few test crystals an s electron was worth about +3.6 mm/s of shift, and a p electron −0.4."]}, "run_times": {"this_property": ["r²SCAN single point with electric field gradients, 2 runs (24 atoms): 37 s (162 k-points) and 68 s (336 k-points) on 16 vCPUs (AMD EPYC).", "r²SCAN single point (24 atoms, 162 k-points): 47 s on 16 vCPUs (AMD EPYC).", "Together these used 41 vCPU-minutes."]}}